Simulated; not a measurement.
{"formula": "Mg2InSbN4", "space_group": "Pmn2_1", "property": "spontaneous polarisation and its reversal", "method": {"name": "r²SCAN, by the Berry phase along a path from a relaxed non-polar structure, at 0 K", "program": "The DFT code, with our own scripts for that structure, the path, the branch and the barrier", "known_error": "In our tests on 22 ferroelectric phases, the polarisation at 0 K was typically 28% from the one measured at finite temperature and usually too high, by half or more in all five with barriers under 5 meV per atom. At worst it was 6.6 times the measured one in SrBi₂Ta₂O₉ and 3.5 times in Sn₂P₂S₆, or 1.9 and 2.3 times other published values, which we took up only after seeing those misses. No measurement tests the barrier or the field."}, "notes": ["The polarisation is the change from the reference, a non-polar structure halfway to the reversed crystal, on the one branch that the Berry phase follows over 7 points of a path from there to the crystal, which are interpolated and not relaxed. It is the charge that this route carries, and one that moves other atoms, or turns whole molecules, can give another size or the opposite sign.", "The reference was relaxed with its symmetry held, and is given with its own axes, origin and order of sites.", "The shifts of the crystal's sites run from the reference to the crystal, and are measured from the mean of the N atoms.", "The reference is the top of the path. Another route could be easier.", "The ideal field comes from the path's steepest slope of the energy against the polarisation, with the whole crystal turning over at once. Real crystals switch at far lower fields, by moving the walls between domains, if they don't break down first.", "The values leave out spin–orbit coupling.", "The remaining notes are on the crystal's structure and ground state.", "The gap in r²SCAN is typically 20 to 30% too narrow, by our tests."], "values": {"spontaneous_polarisation_μC_per_cm2": 113, "switching_barrier_upper_bound_meV_per_atom": 99.1, "polar_well_depth_upper_bound_meV_per_atom": 99.1, "ideal_switching_field_upper_bound_MV_per_cm": 28.9, "its_components_along_the_axes_μC_per_cm2": {"c": -113}, "quanta_between_branches_μC_per_cm2": {"c": 39.5}, "shifts_along_the_polarisation_Å": {"Mg": 0.64, "In": 0.65, "Sb": 0.67, "N1": 0.08, "N2": -0.08, "N3": 0.0}, "reference_band_gap_eV": 0.71, "reference_energy_above_the_crystal_meV_per_atom": 99.1, "reference_structure": {"space_group": "Pmmn", "origin_choice": 2, "cell": {"a": 4.542, "b": 7.226, "c": 6.371}, "sites": [["Mg", "4e", 0.25, 0.5015, 0.1655], ["In", "2a", 0.25, 0.25, 0.6694], ["Sb", "2b", 0.25, 0.75, 0.6728], ["N", "2a", 0.25, 0.25, 0.3296], ["N", "2b", 0.25, 0.75, 0.3548], ["N", "4e", 0.25, 0.5148, 0.8362]]}}, "structure": {"cell": {"a": 6.831, "b": 5.943, "c": 5.486}, "sites": [["Mg", "4b", 0.2492, 0.167, 0], ["In", "2a", 0, 0.335, 0.4988], ["Sb", "2a", 0, 0.6702, 0.9952], ["N", "2a", 0, 0.349, 0.1021], ["N", "2a", 0, 0.6778, 0.6319], ["N", "4b", 0.2355, 0.8337, 0.1176]], "relaxed_in": "r²SCAN", "starting_structure": "a calculated one from the Alexandria database"}, "ground_state": {"method": "r²SCAN", "program": "dft", "energy_above_hull_meV_per_atom": 7, "magnetic_order": "none"}, "notes_on_the_results": {"notes": ["The path has a gap at every point that was calculated."]}, "run_times": {"this_property": ["r²SCAN relaxation (16 atoms, 48 k-points, 13 steps): 54 s on 4 vCPUs (AMD EPYC).", "r²SCAN relaxation (16 atoms, 90 k-points, 3 steps): 15 s on 16 vCPUs (AMD EPYC).", "r²SCAN single point (16 atoms, 200 k-points): 8 s on 4 vCPUs (AMD EPYC).", "r²SCAN single point with band energies (16 atoms, 120 k-points, bands at 136 k-points): 16 s on 16 vCPUs (Intel Xeon).", "r²SCAN single point with band energies (16 atoms, 120 k-points, bands at 15 k-points): 9 s on 4 vCPUs (AMD EPYC).", "r²SCAN single point with Berry-phase polarisation, 7 runs (16 atoms, 210 k-points): 30 to 47 s each on 4 vCPUs (AMD EPYC), summing to 4.6 min.", "Together these used 31 vCPU-minutes."]}}